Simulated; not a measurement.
{"series": "Core levels of the products of the adsorption of SiMe2Cl2 on the metals, nitrides and oxides that meet in selective deposition", "what_changes": "the surface", "about": "These values are gathered from the members' own records, and the series may have further members that aren't given here. A pair of members is compared in the methods that have both. The methods disagree on it if two put it in opposite orders, each by more than any stated margin, and it's otherwise too close to tell if one is within that margin. Signs are counted likewise. A percentage is null where the mean size is within the margin. Agreement between methods doesn't show that they're right.", "quantities": [{"quantity": "Si 2p3/2 binding energy from the Fermi level, in eV", "methods_and_checks": ["Plane-wave PAW DFT in VASP 6.6.1, as the difference of total energies with and without a core hole, corrected on a surface for the hole's periodic images. Each functional takes the same structure, which r²SCAN+rVV10 in our DFT code relaxed, mostly from a learned potential's proposal. Each element's binding energies are tied to one measured line, so the functionals' agreement on their size shows little, and it's their changes between members that test them. The runs have a frozen core, and on our test molecules r²SCAN's 2p shifts of Al, Si, P and S were on average 6 to 7% larger than all-electron PySCF's, by up to 0.6 eV, and some metals' were off by as large a share or more. A small shift whose initial- and final-state parts nearly cancel can be off by a larger one. A member with unlike atoms of an element gives the sort that its note names. Unless the quantity names an element, that atom can be of another element from one member to the next, as the one that binds comes first. Outside metals each face has its own zero, its vacuum level, so a change of binding energy between faces includes that of their potentials, and spectra wouldn't show it as it stands. Members can differ in their site and coverage, and their own records have the known errors."], "members": [{"member": "bare Cu(111)", "note": "2p3/2 of Si in C2H6ClSi, bonded to 2 C and Cl, and to 3 Cu of the surface; its sort is unchecked against measurements", "r²SCAN": 100.34, "RPBE": 100.37, "PBEsol": 100.39}, {"member": "bare Ru(0001)", "note": "2p3/2 of Si in C2H6ClSi, bonded to 2 C and Cl, and to 2 Ru of the surface; its sort is unchecked against measurements", "r²SCAN": 100.15, "RPBE": 100.17, "PBEsol": 100.19}, {"member": "Ru(0001), with a quarter layer of O in hcp hollows (2×2)", "note": "2p3/2 of Si in C2H6ClSi, bonded to 2 C and Cl, and to O of the surface; its sort is unchecked against measurements", "r²SCAN": 101.34, "RPBE": 101.29, "PBEsol": 101.24}, {"member": "bare TiN(100)", "note": "2p3/2 of Si in C2H6ClSi, bonded to 2 C and Cl, and to Ti of the surface; its sort is unchecked against measurements", "r²SCAN": 100.17, "RPBE": 100.13, "PBEsol": 100.15}], "agreement": {"margin": 0.1, "all methods": {"on_each_member's_sign": {"agree": 4, "disagree": 0}, "on_each_pair's_order": {"agree": 5, "disagree": 0, "too_close_to_tell": 1}}, "RPBE against r²SCAN": {"on_each_member's_sign": {"agree": 4, "disagree": 0}, "on_each_pair's_order": {"agree": 5, "disagree": 0, "too_close_to_tell": 1}, "mean_difference": -0.01, "mean_absolute_difference_as_percent_of_the_mean_size": 0.0, "mean_absolute_difference_in_changes_between_members_as_percent_of_their_mean_size": 8.0}, "PBEsol against r²SCAN": {"on_each_member's_sign": {"agree": 4, "disagree": 0}, "on_each_pair's_order": {"agree": 5, "disagree": 0, "too_close_to_tell": 1}, "mean_difference": -0.0075, "mean_absolute_difference_as_percent_of_the_mean_size": 0.1, "mean_absolute_difference_in_changes_between_members_as_percent_of_their_mean_size": 13.6}}}, {"quantity": "shift from free SiMe2Cl2's Si bonded to 2 C and 2 Cl, in eV", "methods_and_checks": ["Plane-wave PAW DFT in VASP 6.6.1, as the difference of total energies with and without a core hole, corrected on a surface for the hole's periodic images. Each functional takes the same structure, which r²SCAN+rVV10 in our DFT code relaxed, mostly from a learned potential's proposal. Each element's binding energies are tied to one measured line, so the functionals' agreement on their size shows little, and it's their changes between members that test them. The runs have a frozen core, and on our test molecules r²SCAN's 2p shifts of Al, Si, P and S were on average 6 to 7% larger than all-electron PySCF's, by up to 0.6 eV, and some metals' were off by as large a share or more. A small shift whose initial- and final-state parts nearly cancel can be off by a larger one. A member with unlike atoms of an element gives the sort that its note names. Unless the quantity names an element, that atom can be of another element from one member to the next, as the one that binds comes first. Outside metals each face has its own zero, its vacuum level, so a change of binding energy between faces includes that of their potentials, and spectra wouldn't show it as it stands. Members can differ in their site and coverage, and their own records have the known errors."], "members": [{"member": "bare Cu(111)", "note": "2p3/2 of Si in C2H6ClSi, bonded to 2 C and Cl, and to 3 Cu of the surface; counted from free SiMe2Cl2's Si bonded to 2 C and 2 Cl; its sort is unchecked against measurements", "r²SCAN": -2.87, "RPBE": -2.92, "PBEsol": -2.66}, {"member": "bare Ru(0001)", "note": "2p3/2 of Si in C2H6ClSi, bonded to 2 C and Cl, and to 2 Ru of the surface; counted from free SiMe2Cl2's Si bonded to 2 C and 2 Cl; its sort is unchecked against measurements", "r²SCAN": -2.86, "RPBE": -2.87, "PBEsol": -2.61}, {"member": "Ru(0001), with a quarter layer of O in hcp hollows (2×2)", "note": "2p3/2 of Si in C2H6ClSi, bonded to 2 C and Cl, and to O of the surface; counted from free SiMe2Cl2's Si bonded to 2 C and 2 Cl; its sort is unchecked against measurements", "r²SCAN": -1.51, "RPBE": -1.59, "PBEsol": -1.44}, {"member": "bare TiN(100)", "note": "2p3/2 of Si in C2H6ClSi, bonded to 2 C and Cl, and to Ti of the surface; counted from free SiMe2Cl2's Si bonded to 2 C and 2 Cl; its sort is unchecked against measurements", "r²SCAN": -5.19, "RPBE": -5.14, "PBEsol": -4.92}, {"member": "hydroxylated monoclinic HfO₂(-111), with 2.3 terminal OH and 2.3 bridging OH per nm²", "note": "2p3/2 of Si in C2H6ClSi, bonded to 2 C and Cl, and to O of the surface; counted from free SiMe2Cl2's Si bonded to 2 C and 2 Cl; its sort is unchecked against measurements", "r²SCAN": -1.43, "HSE06": -1.42, "PBEsol": -1.44}], "agreement": {"margin": 0.1, "all methods": {"on_each_member's_sign": {"agree": 5, "disagree": 0}, "on_each_pair's_order": {"agree": 8, "disagree": 0, "too_close_to_tell": 2}}, "PBEsol against r²SCAN": {"on_each_member's_sign": {"agree": 5, "disagree": 0}, "on_each_pair's_order": {"agree": 8, "disagree": 0, "too_close_to_tell": 2}, "mean_difference": 0.158, "mean_absolute_difference_as_percent_of_the_mean_size": 5.8, "mean_absolute_difference_in_changes_between_members_as_percent_of_their_mean_size": 8.3}, "RPBE against r²SCAN": {"on_each_member's_sign": {"agree": 4, "disagree": 0}, "on_each_pair's_order": {"agree": 5, "disagree": 0, "too_close_to_tell": 1}, "mean_difference": -0.0225, "mean_absolute_difference_as_percent_of_the_mean_size": 1.5, "mean_absolute_difference_in_changes_between_members_as_percent_of_their_mean_size": 3.9}}}, {"quantity": "Cl 2p3/2 binding energy from the Fermi level, in eV", "methods_and_checks": ["Plane-wave PAW DFT in VASP 6.6.1, as the difference of total energies with and without a core hole, corrected on a surface for the hole's periodic images. Each functional takes the same structure, which r²SCAN+rVV10 in our DFT code relaxed, mostly from a learned potential's proposal. Each element's binding energies are tied to one measured line, so the functionals' agreement on their size shows little, and it's their changes between members that test them. The runs have a frozen core, and on our test molecules r²SCAN's 2p shifts of Al, Si, P and S were on average 6 to 7% larger than all-electron PySCF's, by up to 0.6 eV, and some metals' were off by as large a share or more. A small shift whose initial- and final-state parts nearly cancel can be off by a larger one. A member with unlike atoms of an element gives the sort that its note names. Unless the quantity names an element, that atom can be of another element from one member to the next, as the one that binds comes first. Outside metals each face has its own zero, its vacuum level, so a change of binding energy between faces includes that of their potentials, and spectra wouldn't show it as it stands. Members can differ in their site and coverage, and their own records have the known errors."], "members": [{"member": "bare Cu(111)", "note": "2p3/2 of Cl, bonded to 3 Cu of the surface; its sort is unchecked against measurements", "r²SCAN": 198.36, "RPBE": 198.41, "PBEsol": 198.43}, {"member": "bare Ru(0001)", "note": "2p3/2 of Cl, bonded to 3 Ru of the surface; its sort is unchecked against measurements", "r²SCAN": 198.89, "RPBE": 198.96, "PBEsol": 199.01}, {"member": "Ru(0001), with a quarter layer of O in hcp hollows (2×2)", "note": "2p3/2 of Cl, bonded to 3 Ru of the surface; its sort is unchecked against measurements", "r²SCAN": 198.54, "RPBE": 198.62, "PBEsol": 198.68}, {"member": "bare TiN(100)", "note": "2p3/2 of Cl, bonded to Ti of the surface; its sort is unchecked against measurements", "r²SCAN": 198.07, "RPBE": 198.04, "PBEsol": 198.03}], "agreement": {"margin": 0.1, "all methods": {"on_each_member's_sign": {"agree": 4, "disagree": 0}, "on_each_pair's_order": {"agree": 6, "disagree": 0}}, "RPBE against r²SCAN": {"on_each_member's_sign": {"agree": 4, "disagree": 0}, "on_each_pair's_order": {"agree": 6, "disagree": 0}, "mean_difference": 0.0425, "mean_absolute_difference_as_percent_of_the_mean_size": 0.0, "mean_absolute_difference_in_changes_between_members_as_percent_of_their_mean_size": 13.3}, "PBEsol against r²SCAN": {"on_each_member's_sign": {"agree": 4, "disagree": 0}, "on_each_pair's_order": {"agree": 6, "disagree": 0}, "mean_difference": 0.0725, "mean_absolute_difference_as_percent_of_the_mean_size": 0.0, "mean_absolute_difference_in_changes_between_members_as_percent_of_their_mean_size": 22.3}}}, {"quantity": "shift from free SiMe2Cl2's Cl bonded to Si, in eV", "methods_and_checks": ["Plane-wave PAW DFT in VASP 6.6.1, as the difference of total energies with and without a core hole, corrected on a surface for the hole's periodic images. Each functional takes the same structure, which r²SCAN+rVV10 in our DFT code relaxed, mostly from a learned potential's proposal. Each element's binding energies are tied to one measured line, so the functionals' agreement on their size shows little, and it's their changes between members that test them. The runs have a frozen core, and on our test molecules r²SCAN's 2p shifts of Al, Si, P and S were on average 6 to 7% larger than all-electron PySCF's, by up to 0.6 eV, and some metals' were off by as large a share or more. A small shift whose initial- and final-state parts nearly cancel can be off by a larger one. A member with unlike atoms of an element gives the sort that its note names. Unless the quantity names an element, that atom can be of another element from one member to the next, as the one that binds comes first. Outside metals each face has its own zero, its vacuum level, so a change of binding energy between faces includes that of their potentials, and spectra wouldn't show it as it stands. Members can differ in their site and coverage, and their own records have the known errors."], "members": [{"member": "bare Cu(111)", "note": "2p3/2 of Cl, bonded to 3 Cu of the surface; counted from free SiMe2Cl2's Cl bonded to Si; its sort is unchecked against measurements", "r²SCAN": -2.61, "RPBE": -2.71, "PBEsol": -2.46}, {"member": "bare Ru(0001)", "note": "2p3/2 of Cl, bonded to 3 Ru of the surface; counted from free SiMe2Cl2's Cl bonded to Si; its sort is unchecked against measurements", "r²SCAN": -1.88, "RPBE": -1.92, "PBEsol": -1.62}, {"member": "Ru(0001), with a quarter layer of O in hcp hollows (2×2)", "note": "2p3/2 of Cl, bonded to 3 Ru of the surface; counted from free SiMe2Cl2's Cl bonded to Si; its sort is unchecked against measurements", "r²SCAN": -2.07, "RPBE": -2.1, "PBEsol": -1.83}, {"member": "bare TiN(100)", "note": "2p3/2 of Cl, bonded to Ti of the surface; counted from free SiMe2Cl2's Cl bonded to Si; its sort is unchecked against measurements", "r²SCAN": -5.04, "RPBE": -5.07, "PBEsol": -4.88}, {"member": "hydroxylated monoclinic HfO₂(-111), with 2.3 terminal OH and 2.3 bridging OH per nm²", "note": "2p3/2 of Cl, bonded to Hf of the surface; counted from free SiMe2Cl2's Cl bonded to Si; its sort is unchecked against measurements", "r²SCAN": -2.91, "HSE06": -2.91, "PBEsol": -2.83}], "agreement": {"margin": 0.1, "all methods": {"on_each_member's_sign": {"agree": 5, "disagree": 0}, "on_each_pair's_order": {"agree": 10, "disagree": 0}}, "PBEsol against r²SCAN": {"on_each_member's_sign": {"agree": 5, "disagree": 0}, "on_each_pair's_order": {"agree": 10, "disagree": 0}, "mean_difference": 0.178, "mean_absolute_difference_as_percent_of_the_mean_size": 6.1, "mean_absolute_difference_in_changes_between_members_as_percent_of_their_mean_size": 6.3}, "RPBE against r²SCAN": {"on_each_member's_sign": {"agree": 4, "disagree": 0}, "on_each_pair's_order": {"agree": 6, "disagree": 0}, "mean_difference": -0.05, "mean_absolute_difference_as_percent_of_the_mean_size": 1.7, "mean_absolute_difference_in_changes_between_members_as_percent_of_their_mean_size": 2.2}}}, {"quantity": "C 1s binding energy from the Fermi level, in eV", "methods_and_checks": ["Plane-wave PAW DFT in VASP 6.6.1, as the difference of total energies with and without a core hole, corrected on a surface for the hole's periodic images. Each functional takes the same structure, which r²SCAN+rVV10 in our DFT code relaxed, mostly from a learned potential's proposal. Each element's binding energies are tied to one measured line, so the functionals' agreement on their size shows little, and it's their changes between members that test them. The runs have a frozen core, and on our test molecules r²SCAN's 2p shifts of Al, Si, P and S were on average 6 to 7% larger than all-electron PySCF's, by up to 0.6 eV, and some metals' were off by as large a share or more. A small shift whose initial- and final-state parts nearly cancel can be off by a larger one. A member with unlike atoms of an element gives the sort that its note names. Unless the quantity names an element, that atom can be of another element from one member to the next, as the one that binds comes first. Outside metals each face has its own zero, its vacuum level, so a change of binding energy between faces includes that of their potentials, and spectra wouldn't show it as it stands. Members can differ in their site and coverage, and their own records have the known errors."], "members": [{"member": "bare Cu(111)", "note": "1s of C in C2H6ClSi, bonded to 3 H and Si; its sort is unchecked against measurements", "r²SCAN": 283.68, "RPBE": 283.73, "PBEsol": 283.69}, {"member": "bare Ru(0001)", "note": "1s of C in C2H6ClSi, bonded to 3 H and Si, and to Ru of the surface; its sort is unchecked against measurements", "r²SCAN": 283.69, "RPBE": 283.72, "PBEsol": 283.72}, {"member": "Ru(0001), with a quarter layer of O in hcp hollows (2×2)", "note": "1s of C in C2H6ClSi, bonded to 3 H and Si; its own record has a doubt; its sort is unchecked against measurements. With a hole in every cell the work function is under 2 eV, so the species probably draws too many electrons.", "r²SCAN": 284.44, "RPBE": 284.54, "PBEsol": 284.45}, {"member": "bare TiN(100)", "note": "1s of C in C2H6ClSi, bonded to 3 H and Si; its own record has a doubt; its sort is unchecked against measurements. With a hole in every cell the work function is under 2 eV, so the species probably draws too many electrons.", "r²SCAN": 284.37, "RPBE": 284.35, "PBEsol": 284.27}], "agreement": {"margin": 0.1, "all methods": {"on_each_member's_sign": {"agree": 4, "disagree": 0}, "on_each_pair's_order": {"agree": 4, "disagree": 0, "too_close_to_tell": 2}}, "RPBE against r²SCAN": {"on_each_member's_sign": {"agree": 4, "disagree": 0}, "on_each_pair's_order": {"agree": 4, "disagree": 0, "too_close_to_tell": 2}, "mean_difference": 0.04, "mean_absolute_difference_as_percent_of_the_mean_size": 0.0, "mean_absolute_difference_in_changes_between_members_as_percent_of_their_mean_size": 12.8}, "PBEsol against r²SCAN": {"on_each_member's_sign": {"agree": 4, "disagree": 0}, "on_each_pair's_order": {"agree": 4, "disagree": 0, "too_close_to_tell": 2}, "mean_difference": -0.0125, "mean_absolute_difference_as_percent_of_the_mean_size": 0.0, "mean_absolute_difference_in_changes_between_members_as_percent_of_their_mean_size": 13.2}}}, {"quantity": "shift from free SiMe2Cl2's C bonded to 3 H and Si, in eV", "methods_and_checks": ["Plane-wave PAW DFT in VASP 6.6.1, as the difference of total energies with and without a core hole, corrected on a surface for the hole's periodic images. Each functional takes the same structure, which r²SCAN+rVV10 in our DFT code relaxed, mostly from a learned potential's proposal. Each element's binding energies are tied to one measured line, so the functionals' agreement on their size shows little, and it's their changes between members that test them. The runs have a frozen core, and on our test molecules r²SCAN's 2p shifts of Al, Si, P and S were on average 6 to 7% larger than all-electron PySCF's, by up to 0.6 eV, and some metals' were off by as large a share or more. A small shift whose initial- and final-state parts nearly cancel can be off by a larger one. A member with unlike atoms of an element gives the sort that its note names. Unless the quantity names an element, that atom can be of another element from one member to the next, as the one that binds comes first. Outside metals each face has its own zero, its vacuum level, so a change of binding energy between faces includes that of their potentials, and spectra wouldn't show it as it stands. Members can differ in their site and coverage, and their own records have the known errors."], "members": [{"member": "bare Cu(111)", "note": "1s of C in C2H6ClSi, bonded to 3 H and Si; counted from free SiMe2Cl2's C bonded to 3 H and Si; its sort is unchecked against measurements", "r²SCAN": -1.99, "RPBE": -2.13, "PBEsol": -1.95}, {"member": "bare Ru(0001)", "note": "1s of C in C2H6ClSi, bonded to 3 H and Si, and to Ru of the surface; counted from free SiMe2Cl2's C bonded to 3 H and Si; its sort is unchecked against measurements", "r²SCAN": -1.78, "RPBE": -1.89, "PBEsol": -1.68}, {"member": "Ru(0001), with a quarter layer of O in hcp hollows (2×2)", "note": "1s of C in C2H6ClSi, bonded to 3 H and Si; counted from free SiMe2Cl2's C bonded to 3 H and Si; its own record has a doubt; its sort is unchecked against measurements. With a hole in every cell the work function is under 2 eV, so the species probably draws too many electrons.", "r²SCAN": -0.87, "RPBE": -0.92, "PBEsol": -0.82}, {"member": "bare TiN(100)", "note": "1s of C in C2H6ClSi, bonded to 3 H and Si; counted from free SiMe2Cl2's C bonded to 3 H and Si; its own record has a doubt; its sort is unchecked against measurements. With a hole in every cell the work function is under 2 eV, so the species probably draws too many electrons.", "r²SCAN": -3.45, "RPBE": -3.5, "PBEsol": -3.39}, {"member": "hydroxylated monoclinic HfO₂(-111), with 2.3 terminal OH and 2.3 bridging OH per nm²", "note": "1s of C in C2H6ClSi, bonded to 3 H and Si; counted from free SiMe2Cl2's C bonded to 3 H and Si; its sort is unchecked against measurements", "r²SCAN": -1.35, "HSE06": -1.34, "PBEsol": -1.34}], "agreement": {"margin": 0.1, "all methods": {"on_each_member's_sign": {"agree": 5, "disagree": 0}, "on_each_pair's_order": {"agree": 10, "disagree": 0}}, "PBEsol against r²SCAN": {"on_each_member's_sign": {"agree": 5, "disagree": 0}, "on_each_pair's_order": {"agree": 10, "disagree": 0}, "mean_difference": 0.052, "mean_absolute_difference_as_percent_of_the_mean_size": 2.8, "mean_absolute_difference_in_changes_between_members_as_percent_of_their_mean_size": 3.4}, "RPBE against r²SCAN": {"on_each_member's_sign": {"agree": 4, "disagree": 0}, "on_each_pair's_order": {"agree": 6, "disagree": 0}, "mean_difference": -0.0875, "mean_absolute_difference_as_percent_of_the_mean_size": 4.3, "mean_absolute_difference_in_changes_between_members_as_percent_of_their_mean_size": 4.2}}}, {"quantity": "shift from the substrate's own line, of a surface atom that the species has changed, in eV", "methods_and_checks": ["Plane-wave PAW DFT in VASP 6.6.1, as the difference of total energies with and without a core hole, corrected on a surface for the hole's periodic images. Each functional takes the same structure, which r²SCAN+rVV10 in our DFT code relaxed, mostly from a learned potential's proposal. Each element's binding energies are tied to one measured line, so the functionals' agreement on their size shows little, and it's their changes between members that test them. The runs have a frozen core, and on our test molecules r²SCAN's 2p shifts of Al, Si, P and S were on average 6 to 7% larger than all-electron PySCF's, by up to 0.6 eV, and some metals' were off by as large a share or more. A small shift whose initial- and final-state parts nearly cancel can be off by a larger one. A member with unlike atoms of an element gives the sort that its note names. Unless the quantity names an element, that atom can be of another element from one member to the next, as the one that binds comes first. Outside metals each face has its own zero, its vacuum level, so a change of binding energy between faces includes that of their potentials, and spectra wouldn't show it as it stands. Members can differ in their site and coverage, and their own records have the known errors."], "members": [{"member": "bare Cu(111)", "note": "2p3/2 of surface Cu bonded to 9 Cu, and to Cl of the species; its sort is unchecked against measurements", "r²SCAN": -0.2, "RPBE": -0.21, "PBEsol": -0.21}, {"member": "bare Ru(0001)", "note": "3d5/2 of surface Ru bonded to 9 Ru, and to Si of the species; its sort is unchecked against measurements", "r²SCAN": -0.38, "RPBE": -0.37, "PBEsol": -0.38}, {"member": "Ru(0001), with a quarter layer of O in hcp hollows (2×2)", "note": "3d5/2 of surface Ru bonded to 9 Ru, and to Cl of the species; its sort is unchecked against measurements", "r²SCAN": -0.35, "RPBE": -0.33, "PBEsol": -0.3}, {"member": "bare TiN(100)", "note": "2p3/2 of surface Ti bonded to 5 N, and to Cl of the species; its sort is unchecked against measurements", "r²SCAN": 0.24, "RPBE": 0.2, "PBEsol": 0.19}, {"member": "hydroxylated monoclinic HfO₂(-111), with 2.3 terminal OH and 2.3 bridging OH per nm²", "note": "4f7/2 of surface Hf bonded to 6 O, and to Cl of the species; its sort is unchecked against measurements", "r²SCAN": 0.09, "HSE06": 0.1, "PBEsol": 0.08}], "agreement": {"margin": 0.1, "all methods": {"on_each_member's_sign": {"agree": 4, "disagree": 0, "too_close_to_tell": 1}, "on_each_pair's_order": {"agree": 8, "disagree": 0, "too_close_to_tell": 2}}, "PBEsol against r²SCAN": {"on_each_member's_sign": {"agree": 4, "disagree": 0, "too_close_to_tell": 1}, "on_each_pair's_order": {"agree": 8, "disagree": 0, "too_close_to_tell": 2}, "mean_difference": -0.004, "mean_absolute_difference_as_percent_of_the_mean_size": 9.5, "mean_absolute_difference_in_changes_between_members_as_percent_of_their_mean_size": 12.5}, "RPBE against r²SCAN": {"on_each_member's_sign": {"agree": 4, "disagree": 0}, "on_each_pair's_order": {"agree": 5, "disagree": 0, "too_close_to_tell": 1}, "mean_difference": -0.005, "mean_absolute_difference_as_percent_of_the_mean_size": 6.8, "mean_absolute_difference_in_changes_between_members_as_percent_of_their_mean_size": 10.0}}}]}